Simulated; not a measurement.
{"formula": "MgAl2TiO6", "space_group": "R3", "property": "point defect", "of": {"defect": "Si on Al's site", "site": ["Al", "3a", 0, 0, 0.2132]}, "method": {"name": "HSE06 supercell at one k-point, with the atoms held where r²SCAN left them after a search in PBEsol, and corrected for its size", "program": "VASP 6.6.1, with our DFT code for the band gap and the permittivities, and pydefect 0.10.1 for the correction"}, "notes": ["Charges from +1 to −1 were calculated, in a supercell of 80 atoms whose images lie 9.8 Å apart. There, at one mean-value k-point, away from Γ, VASP relaxed eleven defect structures with PBEsol, and then, with r²SCAN, the best at each charge that the defect held. A relaxation stops, often at its first step in the second functional, once it is predicted to gain under 4 meV more in the first or 8 meV in the second, and that gain is counted. One that runs out of steps may have up to 50 meV left. The size correction (after Kumagai and Oba) uses a static permittivity of 13.8 to 15.0 by axis. Of two sites it is on the one that is lowest at a charge of +1, by 0.20 eV in PBEsol. Its other charges were started only there, and on another site its levels may differ.", "Only the nearest neighbours are listed, so longer bonds may be left out.", "In such a compound of Ti, HSE06's gap may be too wide as well as too narrow, and the levels' depths err with it.", "The remaining notes are on the crystal's structure and ground state.", "In a wide-gap oxide of Ti, V, Nb, Ta, Mo or W, the gap in r²SCAN is typically 0 to 15% below the measured edge of absorption, by our tests."], "caution": "Some of these results are doubtful; see the notes after them.", "values": {"host_band_gap_eV": 5.24, "stable_charges": [1, 0], "transition_levels": [{"charges": "+1/0", "above_valence_band_eV": 4.55, "below_conduction_band_eV": 0.69}]}, "structure": {"cell": {"a": 4.918, "c": 13.263}, "sites": [["Mg", "3a", 0, 0, 0], ["Al", "3a", 0, 0, 0.2132], ["Al", "3a", 0, 0, 0.7088], ["Ti", "3a", 0, 0, 0.5036], ["O", "9b", 0.03, 0.3474, 0.7814], ["O", "9b", 0.0552, 0.7004, 0.2782]], "relaxed_in": "r²SCAN", "starting_structure": "a calculated one from the Alexandria database"}, "ground_state": {"method": "r²SCAN", "program": "our DFT code", "energy_above_hull_meV_per_atom": 46, "magnetic_order": "none"}, "notes_on_the_results": {"notes": ["VASP then ran HSE06 on two of the defect's structures and on the perfect cell, with the atoms held. Those are the states that were stable in r²SCAN or might become so, and the hybrid hasn't tested any other charge. The valence-band top is the perfect cell's highest level, moved by r²SCAN's step from its k-point to the true top, and the gap of 5.2 eV is HSE06's by our DFT code.", "As the Fermi level rises through the gap, the defect's charge goes from +1 to 0. (+1/0) lies 4.55 eV above the valence-band top and 0.69 eV below the conduction-band bottom. No negative state was found to be stable in the gap.", "Counting from the valence-band top, the study from r²SCAN's energies, in the same gap, has (+1/0) at 4.39 eV.", "At a charge of +1, it has 6 O at 1.75 to 1.90 Å, where Al had 6 O at 1.84 to 2.01 Å. At a charge of 0, with one unpaired electron and 70% of the atoms' spin on two Ti, it has 6 O at 1.75 to 1.90 Å, where Al had 6 O at 1.84 to 2.01 Å.", "At a charge of 0, HSE06 leaves a force of 0.9 eV/Å, net of any in the perfect cell, on an atom, so that state might gain up to some tenths of an eV by relaxing.", "At a charge of −1 the extra electrons spread widely from each of the search's usual starting structures that settled in PBEsol, whose conduction band lies too low. So four distorted starting structures were relaxed again at a k-point where that band lies 0.06 eV higher. None gave a settled structure with those electrons localised in the gap. A DX centre isn't ruled out."], "on_the_method": {"known_error": "Twenty donors' levels were 0.13 eV from measured ones on average, but the eight deeper than 0.1 eV were 0.3 off and the worst 1.2."}}, "run_times": {"this_property": ["Our DFT code, r²SCAN single point (10 atoms, 100 k-points): 6 s on 4 vCPUs (Intel Xeon).", "Our DFT code, HSE06 single point with band energies (10 atoms, 4×4×4 k-mesh, bands at 2 k-points): 18 s on 16 vCPUs (Intel Xeon).", "Our DFT code, r²SCAN single point with band energies (10 atoms, 6×6×6 k-mesh, bands at 4 k-points): 11 s on 4 vCPUs (Intel Xeon).", "Our DFT code, r²SCAN DFPT Γ-point phonons, permittivity and Born charges with their ground state (10 atoms, 100 k-points, further k-points of its own for the field's response): 15 s on 16 vCPUs (Intel Xeon).", "pydefect, finite-size charge corrections, 11 runs: 2 to 3 s each on 4 vCPUs (AMD EPYC), summing to 24 s.", "Its runs, timed or not, include those on the perfect crystal, and the semilocal search for the defect's structures."]}}